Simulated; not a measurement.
{"formula": "Fe3Mo5N8", "space_group": "C2/m", "property": "relaxed structure and formation energy", "method": {"name": "r²SCAN", "program": "dft", "known_error": "On magnetic metals in our tests, it missed measured formation enthalpies by 0.08 eV per atom and volumes by 2% on average. Its competing phases and elements may have used any of our builds. Put on one zero, their energies agreed within 0.13 meV per atom in nine of ten, but about one magnetic run in fifty ended in another state."}, "notes": ["A learned potential took the relaxation's first steps, and DFT finished it. No distortion of lower symmetry was looked for, except any that an order of spins or orbitals brings, so the crystal may be unstable against one.", "The hull is built from a list of measured and predicted phases of these elements, in the same method. Most of those were relaxed by a learned potential and then loosely by DFT, which in a few left the potential's cell as it was.", "In our tests the cohesive energies of 22 transition metals missed by 0.4 eV per atom on average, and a compound carries its elements' errors in proportion.", "The states at the Fermi level are averaged over about 0.1 eV.", "A label such as Fe1 counts that element's sites, in the structure's order.", "Our list of phases has no other structure of this formula, so none was compared.", "r²SCAN can give a metal moments that are too large, or that the real one lacks, and can choose the wrong order."], "structure": {"cell": {"a": 22.637, "b": 2.849, "c": 4.961, "beta": 101.25}, "sites": [["Fe", "2a", 0, 0, 0], ["Fe", "4i", 0.2485, 0, 0.2111], ["Mo", "2d", 0, 0.5, 0.5], ["Mo", "4i", 0.125, 0, 0.1183], ["Mo", "4i", 0.3737, 0, 0.3869], ["N", "4i", 0.0654, 0, 0.7274], ["N", "4i", 0.1838, 0, 0.8351], ["N", "4i", 0.3155, 0, 0.6645], ["N", "4i", 0.4339, 0, 0.7666]], "relaxed_in": "r²SCAN", "before_relaxation": {"source": "a calculated one from the Materials Project", "space_group": "C2/m", "cell": {"a": 22.382, "b": 2.864, "c": 4.969, "beta": 102.25}, "sites": [["Fe", "2a", 0, 0, 0], ["Fe", "4i", 0.2492, 0, 0.2505], ["Mo", "2d", 0, 0.5, 0.5], ["Mo", "4i", 0.1277, 0, 0.1287], ["Mo", "4i", 0.3705, 0, 0.3729], ["N", "4i", 0.0669, 0, 0.732], ["N", "4i", 0.1903, 0, 0.8544], ["N", "4i", 0.3101, 0, 0.6467], ["N", "4i", 0.4332, 0, 0.7628]]}}, "values": {"formation_energy_eV_per_atom": -0.43, "energy_above_hull_meV_per_atom": 27, "cohesive_energy_eV_per_atom": 5.46, "band_gap_eV": 0.0, "states_at_fermi_level_per_eV_per_atom": 0.2, "unenhanced_sommerfeld_coefficient_mJ_per_K2_per_mol_of_atoms": 0.47, "density_g_per_cm3": 8.04, "volume_Å3_per_atom": 9.81, "magnetic_order": "antiferromagnetic", "kind_of_order_is_decided_in_this_method": true, "net_moment_μB_per_formula_unit": 0.0, "dimensions_of_bonding": 3, "is_polar": false, "nearest_neighbours_Å": {"Mo–N": 2.08, "Fe–N": 2.14}, "neighbours": {"Fe1": "6 N (2 at 2.19 and 4 at 2.22 Å), 6 Mo (2 at 2.78 and 4 at 2.86 Å) and 2 Fe at 2.85 Å [FeN₆ octahedron, angles 80 to 100°]", "Fe2": "6 N (3 at 2.14, 2 at 2.20 and 1 at 2.46 Å), 4 Fe (2 at 2.55 and 2 at 2.85 Å) and 2 Mo at 2.74 and 2.80 Å [FeN₆ octahedron, uneven bonds, angles 77 to 107°]", "Mo1": "6 N (2 at 2.18 and 4 at 2.20 Å), 4 Mo (2 at 2.80 and 2 at 2.85 Å) and 4 Fe at 2.86 Å [MoN₆ octahedron, angles 81 to 99°]", "Mo2": "6 N (5 at 2.11 and 1 at 2.14 Å), 2 Fe at 2.74 and 2.78 Å and 6 Mo (2 at 2.83, 2 at 2.85 and 2 at 2.89 Å) [MoN₆ trigonal prism]", "Mo3": "6 N at 2.08 to 2.13 Å, 1 Fe at 2.80 Å and 7 Mo at 2.80 to 2.89 Å [MoN₆ trigonal prism]", "N1": "5 Mo (2 at 2.13, 1 at 2.14 and 2 at 2.20 Å) and 1 Fe at 2.19 Å", "N2": "3 Mo (2 at 2.09 and 1 at 2.11 Å) and 3 Fe at 2.14 Å", "N3": "3 Mo (1 at 2.08 and 2 at 2.11 Å) and 3 Fe (2 at 2.20 and 1 at 2.46 Å)", "N4": "4 Mo (1 at 2.10, 2 at 2.11 and 1 at 2.18 Å) and 2 Fe at 2.22 Å"}, "lowest_mixture_of_other_formulas": [{"formula": "FeMoN2", "space_group": "P6_3/mmc", "share_of_atoms": 0.602, "formation_energy_eV_per_atom": -0.403, "structure_is_by_analogy": true}, {"formula": "Mo5N6", "space_group": "P6_3/mcm", "share_of_atoms": 0.356, "formation_energy_eV_per_atom": -0.595, "structure_is_by_analogy": true}, {"formula": "Fe8N", "space_group": "I4/mmm", "share_of_atoms": 0.042, "formation_energy_eV_per_atom": -0.06, "structure_is_from": "the Materials Project"}], "energy_above_that_mixture_meV_per_atom": 27}, "notes_on_the_results": {"notes": ["Through its 6 N, Fe1 shares faces with 2 Mo, edges with 2 Fe and 4 Mo, and corners with 12 Mo. Through its 6 N, Fe2 shares faces with 2 Mo, edges with 6 Fe, and corners with 12 Mo. Through its 6 N, Mo1 shares faces with 2 Mo, edges with 4 Fe and 2 Mo, and corners with 12 Mo (Mo–N–Mo 134 to 135°). Through its 6 N, Mo2 shares faces with 2 Fe, edges with 6 Mo, and corners with 8 Fe and 4 Mo (Mo–N–Mo 135°). Through its 6 N, Mo3 shares faces with 1 Fe and 1 Mo, edges with 6 Mo, and corners with 10 Fe and 2 Mo (Mo–N–Mo 134°).", "The formation energy is relative to ferromagnetic bcc Fe, bcc Mo and N₂ molecules.", "Its electrons could fill whole bands, but these overlap the next by at least 0.95 eV."]}, "run_times": {"relaxation_and_ground_state": ["The learned potential PET-OMat, first guess at the structure, which DFT may not use (16 atoms): 10 s on 4 vCPUs (AMD EPYC).", "r²SCAN single point, 2 runs (16 atoms): 10 s (192 k-points, light settings) and 12 s (64 k-points, spin-polarised) on 4 vCPUs (AMD EPYC).", "r²SCAN single point, 23 runs (spin-polarised): from 7 s (16 atoms, 192 k-points, light settings) to 2.0 min (32 atoms, 96 k-points, light settings) on 16 vCPUs (AMD EPYC), summing to 13 min.", "r²SCAN relaxation, 5 runs (spin-polarised): from 32 s (16 atoms, 320 k-points, 6 steps) to 2.4 min (32 atoms, 147 k-points, 6 steps) on 16 vCPUs (AMD EPYC), summing to 8.2 min.", "r²SCAN single point, 4 runs (spin-polarised, light settings): from 31 s (32 atoms, 96 k-points) to 73 s (16 atoms, 192 k-points) on 16 vCPUs (AMD EPYC), summing to 3.3 min.", "r²SCAN single point with band energies (32 atoms, 320 k-points, bands at 230 k-points, spin-polarised): 97 s on 16 vCPUs (AMD EPYC).", "Together these used 6.9 vCPU-hours."]}}